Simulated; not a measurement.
{"fragment": "OH", "formula": "HO", "face": "C54-TiSi₂(131)", "about": "Part of a network of reactions for the thermal atomic layer deposition of TiSi2 on itself. The slab was cut from the crystal at rev-vdW-DF2's lattice (a = 4.805, b = 8.267, c = 8.541 Å), and is 7.5 Å thick, with its lowest 50% of atoms held and Si and Ti outermost. In rev-vdW-DF2 its surface energy is 10% above that of the lowest face that was tried, (111), at chemical potentials midway between those of the film's equilibria with its two neighbouring solids. In rev-vdW-DF2's tests of this slab with Cl, CO and an adatom, a finer k-mesh than the energies' moved an energy of adsorption by up to 0.01 eV (0.8%), a wider cell (where the site was the same) by 0.008 eV (0.5%), and more held layers by 0.01 eV (0.7%), where the percentages are of those energies' mean size. By rev-vdW-DF2's static energies this ending would take up more Si even at the film's Si-poor limit, so a lone fragment here binds to a face that would probably be partly covered. The film is taken to be this form of the crystal, though it may grow in another, or be amorphous.", "method": "Plane-wave PAW DFT. rev-vdW-DF2 made the structures and vibrations, from starts that learned potentials proposed, and r²SCAN+rVV10, optB88-vdW and RPBE are single points on those structures. optB88-vdW is close kin to rev-vdW-DF2, so their agreement shows little, and RPBE has no dispersion, so it binds large fragments too weakly. A star marks what is adsorbed. Each fragment is alone in its cell on a clean face, where a film that grows is crowded and rough. Energies are electronic, with no zero-point energy unless they say so. The slab is Ti24Si48, with its lowest 36 atoms held, in a cell of 1.11 nm² by 22.5 Å, with a dipole correction. Its k-mesh is 2×2 shifted for structures and 3×3 shifted for energies, which are extrapolated from a Gaussian smearing of 0.2 eV. Each energy had a search for lower electronic states. rev-vdW-DF2's also tested for a magnet, and the other methods have spin only where it found one. Free molecules and solids were relaxed in rev-vdW-DF2 too, in cells and meshes of their own, and each method has one cutoff for them and the slab. Atoms count as bonded within 1.22 times the sum of their covalent radii plus 0.1 Å, and hollows of different stacking aren't told apart. Wavenumbers are with the slab held still, so by the reduced mass the stretch of a bond to one of its atoms is too low, by up to about half where that atom is much the lighter.", "search": "The learned potential PET-MAD relaxed 32 starts, which were made by docking it at random sites. It then tried 16 changes to the lowest. Another learned potential relaxed 48 more starts. DFT relaxed 3 of the proposed structures.", "known_errors": ["Against 9 binding energies of H, O and small molecules on Ru, Rh and Ir, derived from measurements, the mean absolute error was 0.33 eV (29% of the mean size) in rev-vdW-DF2, 0.49 (43%) in r²SCAN+rVV10, 0.33 (29%) in optB88-vdW and 0.29 (25%) in RPBE. In rev-vdW-DF2, all of them were too strong. RPBE's error is mostly that of NH₃ and two alkanes, which it binds too weakly or not at all. In rev-vdW-DF2, 7 differences between them of over 0.2 eV (0.61 on average) were 25% off, and 100% had the right sign. So rev-vdW-DF2 missed our pass mark (0.2 eV and 25%, with differences under 50% off and 85% right in sign). Trends between faces are barely tested. No measured case had a halogen, a precursor or a large ligand, or was on Mo or a compound.", "A random 75 early fragments were searched again, about three times as hard and from another seed. In rev-vdW-DF2 that found a state over 0.1 eV lower (3% of a mean formation energy) in 6 of them, by at most 0.8 eV. The larger ones among them had had about 50 to 65 starts on PET-MAD, where later ones have 112."], "formation_energy_eV": {"reaction": "H2O(g) → OH* + 0.5 H2(g)", "rev-vdW-DF2": -1.52, "r²SCAN+rVV10": -1.55, "optB88-vdW": -1.61, "RPBE": -1.18, "range": "0.43 eV, 29% of their mean size (0.09 eV without RPBE)", "signs": "agree"}, "in_rev-vdW-DF2": {"bonded": "O to 1 Ti", "bonds_to_the_slab_Å": {"O1–Ti(s)": [1.8]}, "own_bonds_Å": {"O1–H2": 0.96}, "bader_charge_e": -0.56, "bader_charges_e": {"O1": -1.15, "H2": 0.58}, "work_function_eV": {"clean": 4.38, "with_it": 4.28}, "d_band_centre_of_the_bonded_atoms_when_clean_eV": 0.95, "largest_move_of_a_slab_atom_Å": 0.21, "wavenumbers_cm-1": "86 100 212 265 616 3794", "poses_and_their_eV_above_it_on_the_structures_mesh": [["O to 1 Ti", 0.0], ["O to 2 Ti", 0.26], ["O to 1 Si and 1 Ti", 0.3]], "structure_Å": "O1 0.00 0.00 1.93; H2 -0.12 0.30 2.84; Ti(s) 0.00 -0.09 0.13"}, "run_times": ["a search for a fragment's poses with the learned potential PET-MAD (74 atoms): 111 s on 16 vCPUs (Intel Xeon).", "relaxations with a learned potential, and not DFT (74 atoms): 6 s on one shared H100.", "rev-vdW-DF2 relaxation of a slab, 4 runs (72 to 74 atoms): 31 to 215 s each on 16 vCPUs (AMD EPYC, Intel Xeon).", "rev-vdW-DF2 single point on a slab, with a search for lower electronic states, 3 runs (72 to 74 atoms): 17 to 180 s each on 16 vCPUs (AMD EPYC, Intel Xeon).", "r²SCAN+rVV10 single point on a slab, with a search for lower electronic states, 2 runs (72 to 74 atoms): 77 to 97 s each on 16 vCPUs (AMD EPYC).", "optB88-vdW single point on a slab, with a search for lower electronic states, 2 runs (72 to 74 atoms): 26 to 41 s each on 16 vCPUs (AMD EPYC).", "RPBE single point on a slab, with a search for lower electronic states, 2 runs (72 to 74 atoms): 38 to 50 s each on 16 vCPUs (Intel Xeon).", "rev-vdW-DF2 force constants of an adsorbate by finite differences in the DFT code (74 atoms): 235 s on 16 vCPUs (Intel Xeon)."]}